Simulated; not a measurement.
{"formula": "Ca2PbNpO6", "space_group": "R3", "property": "effective masses", "method": {"name": "r²SCAN without spin–orbit coupling or phonons, as the bare bands' conductivity masses, averaged over each edge's carriers at 300 K", "program": "The DFT code and BoltzTraP2 26.3.1"}, "notes": ["A carrier's mass is the harmonic mean over directions.", "The distance to the next band is the least at one k-point, among the states within 0.1 eV of the edge.", "The masses are averaged over magnetic domains.", "The moments are held in their order, which a real crystal may have lost at 300 K. Another order, even of nearly the same energy, can halve or double a heavy mass.", "Values are capped at 50 mₑ. A heavier mass is only rough, and the interpolation's noise can make it far too light.", "In reality an actinide's 5f bands are much changed by spin–orbit coupling and by correlation, which are left out, so the figures for any edge that is made of them are only a rough guide.", "The remaining notes are on the crystal's structure and ground state.", "A partly filled 5f shell has several states in r²SCAN, and a calculation can end in one that is up to 0.1 eV per atom above the lowest, with another gap and another ranking of the magnetic orders.", "The ground state's moments on neptunium are the spins alone, without the orbital moments that spin–orbit coupling brings. The real moments on neptunium, and their order, may be quite different, or they may vanish.", "r²SCAN puts the filled 5f levels of neptunium too high and the empty ones too low, so the real gap may be much wider than r²SCAN's, as it was by 1.5 to 2 eV in our tests of three dioxides.", "With spin–orbit coupling a gap in r²SCAN is usually too narrow, so it needn't be nearer the real one than the gap without.", "r²SCAN can choose the wrong magnetic order, or give one to a crystal that really has none."], "caution": "Some of these results are doubtful; see the notes after them.", "structure": {"cell": {"a": 5.889, "c": 15.561}, "sites": [["Ca", "3a", 0, 0, 0], ["Ca", "3a", 0, 0, 0.4854], ["Pb", "3a", 0, 0, 0.2145], ["Np", "3a", 0, 0, 0.695], ["O", "9b", 0.0096, 0.7328, 0.6096], ["O", "9b", 0.0156, 0.3727, 0.4273]], "relaxed_in": "r²SCAN", "starting_structure": "a calculated one from the Alexandria database"}, "values": {"electron_mass_mₑ": 44, "electron_masses_by_direction_mₑ": {"in the ab plane": "over 50", "along c": 30}, "electron_density_of_states_mass_mₑ": 29, "effective_density_of_conduction_states_at_300_K_per_cm3": 3.9e+21, "distance_to_the_next_conduction_band_of_its_spin_eV": 0.0, "hole_mass_mₑ": 19, "hole_masses_by_direction_mₑ": {"in the ab plane": 27, "along c": 12}, "hole_density_of_states_mass_mₑ": 8.9, "effective_density_of_valence_states_at_300_K_per_cm3": 6.6e+20, "distance_to_the_next_valence_band_of_its_spin_eV": 0.05}, "ground_state": {"method": "r²SCAN", "program": "dft", "energy_above_hull_meV_per_atom": 64, "magnetic_order": "antiferromagnetic", "kind_of_order_is_decided_in_this_method": false}, "notes_on_the_results": {"notes": ["Electrons: 57 mₑ in the ab plane and 29.7 along c, with a harmonic mean of 43.7. Their density-of-states mass, with all bands and valleys, is 28.9 mₑ. At the edge's own wavevector, the next band of its spin lies 0.05 eV higher. Among the states within 0.1 eV of the edge, that vertical distance falls to zero.", "The magnetic cell is twice as large as the crystal's primitive cell. That folds the bands, so the next band can be the same one, brought from another wavevector.", "A check of the slopes at some points suggests that the interpolation makes the electrons about 10% too heavy.", "The remaining notes are on the crystal's structure and ground state.", "The magnetic order is undecided, since the lowest states are too close to rank with confidence.", "The gap depends on the order: in r²SCAN and on the same k-points, another state, with a net moment of 1.0 μB per formula unit, has a gap that is 0.07 eV narrower."], "on_the_method": {"known_error": "We have no test on magnets or on bands as narrow as its electrons' and holes', whose masses depend strongly on the functional, and whose real carriers often hop as small polarons."}}, "run_times": {"this_property": ["r²SCAN single point with band energies, 6 runs (20 atoms, 200 k-points, spin-polarised): from 2.2 min (bands at 32 k-points) to 6.4 min (bands at 299 k-points) on 16 vCPUs, summing to 28 min.", "BoltzTraP2, band interpolation and Boltzmann transport (20 atoms, 22 bands, 381 irreducible k-points): 11 s on 4 vCPUs (Intel Xeon).", "Together these used 7.4 vCPU-hours."]}}